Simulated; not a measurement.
{"formula": "MgPd5Sb", "space_group": "P4/mmm", "property": "Bader charges", "method": {"name": "r²SCAN, with Bader's analysis of the density", "program": "our DFT code", "known_error": "In our tests on over 100 crystals, our DFT code's and VASP's mean charges of an element differed by 0.01 e in the median, and by about 0.3 e at most, in perchlorates, where our DFT code's match a calculation with all the electrons."}, "notes": ["Sites are numbered by element in the order of the structure's list, and are given only where an element's atoms differ by 0.05 e or more.", "A Bader charge is not an oxidation state: in a salt it's usually smaller, and in an alloy it also counts how the atoms share the space.", "Our own script averages the atoms' charges, and gives any maximum of the density on a bond between two like atoms of a non-metal or metalloid to those atoms.", "Electrons between the atoms, as in an electride, count as an atom's unless the density has a maximum there.", "The values leave out spin–orbit coupling."], "values": {"mean_charges_e": {"Mg": 1.61, "Pd": -0.45, "Sb": 0.66}, "charges_of_unlike_sites_e": {"Pd1": -0.54, "Pd2": -0.43}, "mean_basin_volumes_Å3": {"Mg": 5.5, "Pd": 18.9, "Sb": 18.0}}, "structure": {"cell": {"a": 4.017, "c": 7.308}, "sites": [["Mg", "1a", 0, 0, 0], ["Pd", "1c", 0.5, 0.5, 0], ["Pd", "4i", 0, 0.5, 0.2659], ["Sb", "1d", 0.5, 0.5, 0.5]], "relaxed_in": "r²SCAN", "starting_structure": "a calculated one, made by putting other elements into a structure from the Materials Project or the Crystallography Open Database and relaxing it with the learned potential PET-OMat"}, "ground_state": {"method": "r²SCAN", "program": "our DFT code", "energy_above_hull_meV_per_atom": 0, "magnetic_order": "none"}, "run_times": {"this_property": ["Our DFT code, r²SCAN single point with Bader charges (7 atoms, 720 k-points): 20 s on 4 vCPUs (AMD EPYC)."]}}